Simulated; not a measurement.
{"material": "amorphous Ta₈₉Al₆Zr₅ oxide", "nominal_atomic_percent": {"Al": 1.76, "O": 70.72, "Ta": 26.06, "Zr": 1.46}, "how_its_cells_were_made": "The learned potential PET-MAD-S 1.6 cooled 6 melts of about 101 atoms (starting temperature 3900 to 4500 K) at 87 to 98 K/ps, with its pressure corrected to DFT's, to 45% of their starting temperature, and then to 300 K in a few ps. VASP, in r²SCAN+rVV10 without spin, then relaxed each glass's atoms and volume at 0 K. Springs kept the hot anions from pairing. So fast a quench leaves more disorder than a real glass has, and the composition may really crystallise or unmix.", "cell": "Number 4 of 6. One cell's values scatter about the glass's.", "atoms_in_the_cell": {"Al": 1, "O": 73, "Ta": 27, "Zr": 2}, "structure": {"method": "A learned potential's quench, last relaxed in r²SCAN+rVV10 by our DFT code.", "cubic_cell_side_angstrom": 11.436, "positions_angstrom": {"Al": [[9.06, 9.65, 9.01]], "O": [[0.99, 4.64, 4.69], [1.81, 9.9, 2.72], [0.65, 9.67, 0.26], [0.51, 5.22, 10.99], [9.01, 11.3, 8.56], [5.77, 6.76, 7.08], [7.81, 10.79, 3.27], [5.07, 8.85, 8.28], [8.04, 4.37, 6.75], [6.93, 7.15, 4.49], [6.34, 4.84, 4.93], [4.25, 0.23, 6.84], [3.71, 3.32, 1.54], [9.03, 4.19, 0.21], [2.4, 0.25, 5.03], [10.58, 3.01, 9.68], [2.57, 7.88, 10.91], [10.28, 2.69, 4.54], [1.67, 4.55, 2.08], [3.16, 2.44, 7.06], [7.76, 5.33, 2.41], [9.98, 8.65, 7.94], [5.9, 7.65, 2.26], [4.33, 3.24, 9.73], [9.88, 10.93, 1.86], [9.08, 0.78, 11.26], [7.82, 2.4, 9.21], [0.44, 7.48, 1.35], [9.29, 11.39, 5.45], [11.28, 0.21, 3.98], [9.51, 7.96, 1.58], [0.94, 2.23, 6.23], [5.89, 1.02, 1.47], [1.97, 2.69, 10.97], [9.19, 6.59, 5.74], [10.04, 8.76, 4.04], [0.4, 6.85, 6.74], [1.46, 2.44, 3.58], [8.03, 6.75, 7.95], [11.3, 3.03, 1.63], [3.28, 5.42, 11.12], [9.57, 2.04, 7.31], [5.64, 3.06, 7.25], [6.99, 1.33, 6.19], [2.92, 4.94, 6.16], [3.97, 2.78, 4.62], [9.82, 9.63, 10.66], [10.36, 5.43, 3.09], [2.35, 10.08, 7.7], [1.87, 4.59, 8.85], [5.28, 5.44, 1.15], [2.71, 7.08, 8.36], [0.27, 11.42, 6.78], [0.33, 7.48, 9.87], [0.9, 7.29, 3.9], [3.08, 1.11, 2.26], [7.53, 8.91, 9.23], [8.38, 2.14, 2.11], [6.99, 9.99, 0.63], [2.91, 7.23, 1.99], [10.25, 5.36, 8.52], [1.97, 1.16, 8.8], [6.11, 5.59, 9.58], [6.46, 3.41, 11.43], [4.18, 5.55, 3.49], [5.41, 0.93, 4.18], [3.95, 9.61, 0.98], [3.22, 8.02, 5.77], [9.46, 6.62, 10.69], [5.63, 7.76, 10.71], [6.05, 3.48, 2.73], [0.84, 0.75, 1.33], [11.23, 0.54, 10.02]], "Ta": [[2.34, 3.35, 5.42], [10.49, 7.98, 11.36], [2.24, 8.75, 1.13], [1.82, 2.59, 1.39], [7.26, 6.1, 6.08], [6.42, 7.5, 8.83], [5.64, 8.74, 0.82], [9.48, 1.41, 9.47], [3.37, 5.39, 1.81], [10.58, 1.28, 5.93], [7.67, 3.69, 1.44], [5.07, 1.64, 5.99], [9.57, 10.54, 3.78], [6.16, 5.86, 3.3], [10.04, 6.89, 7.39], [10.29, 4.76, 10.32], [10.99, 11.23, 0.23], [11.27, 3.76, 3.36], [3.42, 8.58, 7.51], [1.66, 0.21, 3.35], [7.48, 2.74, 7.37], [10.73, 7.27, 2.95], [1.84, 6.37, 9.96], [5.18, 4.63, 10.8], [4.9, 1.97, 2.7], [2.13, 0.48, 7.05], [2.61, 2.94, 9.14]], "Zr": [[1.84, 6.52, 5.49], [7.78, 0.22, 1.46]]}}, "density": {"method": "The volume that VASP's r²SCAN+rVV10 gave after the learned potential's quench.", "known_error": "It was 4% from the measured density (root mean square) in 45 oxide glasses and dense films.", "g_per_cm3": 6.95}, "thermal_conductivity": {"method": "Calculated by the harmonic theory of Allen and Feldman, in r²SCAN+rVV10 without spin, by our plane-wave PAW DFT code. That relaxed the cell's atoms again at its volume, to 0.003 eV/Å, and found its force constants by perturbation theory, at 500 eV and Γ. They were interpolated to 4×4×4 wavevectors, with the long-ranged forces of the Born charges. A mode's diffusivity sums its couplings to the others by the heat flux, and we gave that sum's delta function a Gaussian's standard deviation of 1.1 meV, which is four spacings of the lower half of the modes. The modes have Bose–Einstein statistics, and the structure is frozen at every temperature. Anharmonicity, the long free paths of sound waves, any electrons' heat and a film's interfaces are left out.", "known_error": "It usually reads low, and it failed its check on films. For about 55 bulk oxide glasses at room temperature, it gave a median 0.8 of the measured value, and 0.65 to 1.1 for eight in ten. About a quarter of those were measured as diffusivities, which we multiplied by our own heat capacities. For 19 oxide and nitride films the median was 0.8 too, but that range was 0.5 to 1.6, and it predicted the changes between one laboratory's films no better than assuming none. In–Zn and In–Ga–Zn oxides read 0.45 to 0.75, and no oxide of Hf or Zr could be checked. Other temperatures are nearly unchecked, and the cold values can be much lower still, as Si₃N₄'s was at 100 K.", "at_300_k_w_per_m_k": 0.535, "along_x_y_and_z_at_300_k_w_per_m_k": [0.513, 0.551, 0.54], "by_temperature_w_per_m_k": {"100 K": 0.285, "150 K": 0.377, "200 K": 0.445, "250 K": 0.496, "300 K": 0.535, "400 K": 0.586, "500 K": 0.616, "600 K": 0.635}}, "dielectric_response": {"method": "Perturbation theory in r²SCAN+rVV10 by our DFT code, on a shifted 2×2×2 mesh, with the ions' part from the harmonic modes at Γ. One soft mode can dominate that part in a cell.", "known_error": "These weren't themselves checked against measurements. In 356 oxide cells both constants were a median 2% above those of a method in VASP, whose static constant erred by about 25% against measured oxides. That one was 1.6 to 1.8 times too high for five of nine films with much La or Zr, and only 0.4 to 0.6 of the four highest measured constants, those of Nb₂O₅, SrTa₂O₆, LaLuO₃ and a bismuth borate.", "electronic_dielectric_constant": 3.94, "static_dielectric_constant": 14.2, "mean_born_charges_e": {"Al": 3.46, "O": -2.31, "Ta": 5.72, "Zr": 5.48}}, "run_times": ["r²SCAN+rVV10 relaxation, perturbation theory with a field and Allen–Feldman sums in our DFT code (103 atoms): 663 s on 16 vCPUs (AMD EPYC)."]}